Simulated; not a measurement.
{"formula": "Co2ScSnO6", "space_group": "R3", "property": "spontaneous polarisation and its reversal", "method": {"name": "r²SCAN+U (U = 2.3 eV on Co), with a search for a non-polar structure from which the Berry phase could be followed, at 0 K", "program": "The DFT code, with our own scripts for that search", "known_error": "The error of these figures isn't known, since our tests against measurement counted no such run."}, "notes": ["Of four far references that were found, DFT was given only the nearest two.", "References were sought only in the crystal's primitive cell. An antipolar order that needs a larger cell wasn't tried, and could lie far lower, even below the crystal.", "The search can miss a real ferroelectric, as in our tests it did NaNO₂, which reverses by turning its groups.", "The values leave out spin–orbit coupling.", "The remaining notes are on the crystal's structure and ground state.", "In our tests on oxides, the gap in r²SCAN with a U missed measured ones by 0.5 eV on average, and was about as often too wide as too narrow.", "r²SCAN+U can choose the wrong magnetic order, or give one to a crystal that really has none."], "caution": "Some of these results are doubtful; see the notes after them.", "structure": {"cell": {"a": 5.152, "c": 13.982}, "sites": [["Co", "3a", 0, 0, 0], ["Co", "3a", 0, 0, 0.4823], ["Sc", "3a", 0, 0, 0.2022], ["Sn", "3a", 0, 0, 0.691], ["O", "9b", -0.0005, 0.2922, 0.0882], ["O", "9b", 0.0069, 0.6392, 0.262]], "relaxed_in": "r²SCAN+U (U = 2.3 eV on Co)", "starting_structure": "a calculated one from the Alexandria database"}, "values": {"spontaneous_polarisation_μC_per_cm2": null, "switching_barrier_upper_bound_meV_per_atom": null, "polar_well_depth_upper_bound_meV_per_atom": null, "ideal_switching_field_upper_bound_MV_per_cm": null}, "ground_state": {"method": "r²SCAN+U", "program": "dft", "energy_above_hull_meV_per_atom": 65, "magnetic_order": "ferromagnetic"}, "notes_on_the_results": {"notes": ["Those differ slightly, which adds to the error of any difference between the runs, and can by itself fail a check.", "This run failed a check, so its figures are only in these notes, as calculated, and aren't given as values. The non-polar structure that was found is so distant that, without a firm path to it, it says little of the polar well.", "No polarisation or barrier is given. The reference is a non-polar structure halfway to the reversed crystal, but a point on the way to it couldn't be calculated. Each atom is taken straight to a nearby place of its kind in the reversed copy, so routes on which a group turns far, and most on which layers slide, aren't tried.", "Relaxed with its symmetry held, the reference has space group P-1, and came out 424 meV per atom above the crystal.", "With its own axes and origin, it has a = 4.546 Å, b = 5.178 Å, c = 5.498 Å, alpha = 70.78°, beta = 66.62° and gamma = 75.39°, with Co at 1a (0, 0, 0), Co at 1h (0.5, 0.5, 0.5), Sc at 1b (0, 0, 0.5), Sn at 1e (0.5, 0.5, 0), O at 2i (0.14, 0.7128, 0.8241), O at 2i (0.269, 0.3012, 0.419) and O at 2i (0.4002, 0.7943, 0.2119).", "Another reference, in space group P-1, lies 426 meV per atom above the crystal. It gives no polarisation, since a point on the way to it couldn't be calculated.", "The reference lies so high that it says little of how firmly the crystal is polar, and no depth is given for the polar well.", "The search found only far references, which take a large shear, or a shift of over 1.2 Å for some atom or 0.56 Å as a root mean square. A real crystal may well not switch by so long a route.", "With a U this crystal's electrons have several states, which weren't searched again in the reference. That could therefore lie lower, so its energy, the well's depth and the field aren't given as values. Where a reference slides back into the crystal, it is relaxed again from a symmetric filling of the orbitals, which can leave it tens of meV per atom too high."]}, "run_times": {"this_property": ["The learned potential PET-OMat, screening of polarisation-switching paths (10 atoms, 4 paths): 33 s on 4 vCPUs (AMD EPYC).", "r²SCAN+U relaxation, 4 runs (10 atoms, spin-polarised): from 17 s (80 k-points, 2 steps) to 87 s (100 k-points, 20 steps) on 16 vCPUs (Intel Xeon), summing to 3.1 min.", "r²SCAN+U single point, 2 runs (10 atoms, 392 k-points, spin-polarised): 20 to 45 s each on 16 vCPUs.", "r²SCAN+U single point with band energies, 6 runs (10 atoms, 392 k-points, spin-polarised): from 44 s (bands at 45 k-points) to 63 s (bands at 22 k-points) on 16 vCPUs, summing to 5.5 min.", "r²SCAN+U single point with Berry-phase polarisation, 4 runs (10 atoms, 7×7×7 k-mesh, spin-polarised): 22 to 63 s each on 16 vCPUs, summing to 3.0 min.", "r²SCAN+U single point with Berry-phase polarisation, 2 runs (10 atoms, 7×7×7 k-mesh, spin-polarised): 2.3 to 4.5 min each on 16 vCPUs.", "r²SCAN+U single point with Berry-phase polarisation, with its SCF unconverged, 4 runs (10 atoms, 7×7×7 k-mesh, spin-polarised): 2.4 to 8.8 min each on 16 vCPUs, summing to 18 min.", "Together these used 10 vCPU-hours."]}}